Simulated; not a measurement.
{"material": "amorphous Ge₁₅Sb₁₂Se₄₇Te₂₆", "family": "infrared chalcogenide glasses", "design": {"base": "Se", "second": "Ge", "second_percent": 15, "third": "Sb", "third_percent": 12, "fourth": "Te", "fourth_percent": 26}, "nominal_atomic_percent": {"Ge": 15.0, "Sb": 12.0, "Se": 47.0, "Te": 26.0}, "method": "One cell of this glass, which learned potentials quenched from the melt and DFT then relaxed. One cell's values scatter about the glass's. The melts were cooled under a load, which was chosen to bring six trial glasses near their measured densities. So fast a quench leaves more disorder than a real glass has, and the composition may really crystallise or unmix. VASP then calculated the cells in r²SCAN+rVV10 at one k-point, without spin. A cell counts as relaxed if no force is over 0.15 eV/Å. A learned potential proposes how the ions follow a strain or a field, and directions in which it slides are pinned. That can leave one cell's modulus a fifth too high. The moduli are Voigt's averages, an upper bound. Neighbours are counted within 0.4 Å of the sum of their covalent radii but not across four-membered rings, and their means are over the atoms. The mean bond length averages each kind of bond's median. The formation energy is from the elements' crystals and molecules, whose runs had their own cutoff and k-meshes, with no correction. The electrons' responses are plain r²SCAN's. The spectrum is of independent electrons on a finer mesh, with the empty bands raised by HSE06's shift. Tauc's line is fitted where α is 100,000 to 400,000 per cm. The index is at 1550 nm, from that spectrum alone. The index leaves out the defects' absorption, below the Tauc gap or under 0.25 eV in r²SCAN. A nearly gapless cell's index can be a fifth from the others'.", "check_against_measurements": {"summary": "Against measurements on chalcogenide films and glasses, this method's mean error, and its root-mean-square error in a change, were: density 3% low and 4% (32 cases, and 1 with no value); Young's modulus 14% low and 20% (32 cases); index 7% high and 11% (18 cases); dielectric constant κ 4% high and 24% (8 cases, and 2 with no value); Tauc gap 22% low and 29% (27 cases). Over amorphous materials of all sorts, they were 1% high and 2% for 50 bond lengths, and 1% high and 13% for 53 coordination numbers. Between like materials the Tauc gap did no better than predicting no change. There were too few cases to judge dielectric constant κ. No formation energy or thermal conductivity was compared.", "properties": {"density": {"bar": "met", "least_change_taken_as_resolved": "10%"}, "Young's modulus": {"bar": "missed, with an error in a change of 20%, against a bar of 13% and 44% for predicting no change", "least_change_taken_as_resolved": "22%"}, "refractive index": {"bar": "missed, with an error in a change of 11%, against a bar of 3.5% and 22% for predicting no change", "least_change_taken_as_resolved": "13%"}, "mean bond length": {"bar": "missed, with an error in a change of 2.7% among films, against a bar of 2% and 22% for predicting no change", "least_change_taken_as_resolved": "4%"}, "mean coordination number": {"bar": "missed, with an error in a change of 13% (15% among films), against a bar of 10% and 69% for predicting no change", "least_change_taken_as_resolved": "17%"}}, "failed": {"Tauc gap, between like materials": "an error in a change of 29%, against a bar of 9% and 24% for predicting no change"}}, "atoms_in_the_cell": {"Ge": 15, "Sb": 12, "Se": 47, "Te": 26}, "density_g_per_cm3": 4.947, "youngs_modulus_gpa": 18.988, "mean_coordination": 2.54, "mean_bond_length_angstrom": 2.575, "formation_energy_ev_per_atom": -0.111, "refractive_index": 3.303, "tauc_gap_ev": 1.11, "bulk_modulus_gpa": 16.235, "shear_modulus_gpa": 7.275, "hse06_gap_between_levels_at_gamma_ev": 0.53, "failures": ["It gave no response to a field. Its gap in r²SCAN is under 0.25 eV, which is too narrow for a finite field."], "structure_from_the_learned_potential": {"cubic_cell_side_angstrom": 14.702, "positions_angstrom": {"Ge": [[1.049, 3.523, 8.175], [0.519, 0.849, 2.258], [9.103, 7.028, 1.863], [12.688, 12.608, 2.02], [0.835, 12.133, 7.518], [11.955, 1.333, 0.869], [8.589, 4.311, 10.777], [11.319, 13.691, 11.518], [13.454, 10.508, 5.085], [10.958, 6.496, 9.472], [11.636, 4.725, 1.054], [13.695, 0.597, 8.739], [4.852, 12.297, 11.048], [1.093, 0.691, 5.99], [14.079, 8.115, 10.983]], "Sb": [[4.474, 13.15, 3.651], [13.274, 10.945, 12.733], [1.143, 6.841, 7.235], [14.0, 8.047, 2.952], [5.408, 9.111, 0.925], [0.047, 7.534, 14.314], [3.039, 10.063, 13.17], [10.173, 12.867, 7.233], [7.448, 6.523, 13.332], [5.008, 11.835, 7.628], [7.605, 14.446, 10.66], [10.756, 3.203, 8.06]], "Se": [[4.443, 10.583, 4.255], [6.976, 13.048, 2.772], [0.748, 10.038, 3.928], [6.394, 13.205, 12.599], [0.283, 13.255, 1.658], [10.315, 5.688, 7.318], [1.837, 1.932, 0.573], [4.932, 14.037, 6.01], [4.25, 11.399, 0.362], [13.188, 1.849, 2.835], [7.866, 3.682, 12.912], [12.43, 8.325, 12.669], [10.942, 4.708, 11.042], [12.455, 10.521, 0.994], [13.172, 7.16, 9.0], [5.364, 10.214, 10.216], [2.56, 12.273, 11.835], [0.061, 4.642, 6.299], [12.312, 8.446, 4.868], [9.542, 0.197, 12.453], [9.222, 9.392, 2.242], [13.405, 13.872, 12.552], [1.078, 6.812, 12.036], [13.529, 10.857, 7.423], [2.171, 5.386, 9.142], [2.594, 10.67, 7.993], [3.412, 7.229, 5.97], [9.814, 5.987, 3.883], [10.16, 2.87, 1.01], [10.604, 6.622, 0.092], [1.915, 1.621, 4.013], [10.936, 11.355, 11.455], [6.979, 6.167, 1.303], [12.05, 5.351, 3.329], [13.488, 1.054, 6.418], [2.551, 1.764, 7.558], [0.873, 10.08, 14.574], [11.434, 0.155, 9.358], [14.196, 2.689, 9.788], [8.352, 2.758, 8.992], [0.593, 13.666, 9.346], [0.091, 10.289, 10.582], [6.538, 10.038, 3.168], [12.215, 12.445, 4.355], [10.945, 13.909, 1.035], [1.311, 13.115, 5.428], [4.681, 13.84, 9.269]], "Te": [[8.345, 0.121, 6.29], [3.825, 4.532, 14.092], [5.114, 3.747, 9.862], [10.101, 2.096, 5.456], [9.504, 10.58, 5.61], [9.748, 10.302, 14.617], [7.39, 0.796, 2.083], [4.663, 6.686, 12.702], [7.538, 9.098, 6.897], [13.815, 4.421, 14.5], [6.886, 5.099, 6.425], [6.882, 7.481, 4.762], [4.696, 1.334, 1.228], [7.105, 2.842, 4.186], [8.349, 12.043, 9.187], [2.482, 6.741, 1.204], [5.165, 2.517, 12.269], [4.172, 4.808, 5.858], [9.405, 8.381, 10.28], [2.638, 1.424, 11.54], [4.611, 3.588, 2.994], [2.296, 14.449, 13.643], [7.182, 9.564, 13.46], [0.969, 5.678, 3.238], [7.296, 6.522, 10.084], [13.279, 1.824, 13.353]]}}, "structure_relaxed_by_dft": {"cubic_cell_side_angstrom": 14.76, "positions_angstrom": {"Ge": [[0.823, 3.418, 8.217], [0.556, 0.817, 2.318], [9.116, 7.02, 1.859], [12.858, 12.652, 2.142], [0.975, 12.129, 7.668], [12.114, 1.287, 0.905], [8.804, 4.379, 10.727], [11.293, 13.833, 11.402], [13.466, 10.708, 5.2], [11.157, 6.611, 9.357], [11.7, 4.723, 1.131], [13.774, 0.422, 8.804], [4.898, 12.437, 11.283], [1.163, 0.618, 6.036], [14.053, 8.328, 11.075]], "Sb": [[4.58, 13.392, 3.728], [13.061, 11.125, 12.839], [1.149, 6.392, 6.708], [13.781, 8.347, 2.93], [5.403, 9.159, 1.077], [14.701, 7.615, 14.415], [2.908, 10.11, 13.412], [9.394, 13.506, 6.776], [7.58, 6.619, 13.298], [5.072, 11.585, 8.056], [7.58, 0.011, 10.713], [10.922, 3.18, 7.941]], "Se": [[4.405, 10.845, 4.337], [7.082, 13.2, 2.82], [0.64, 10.141, 3.964], [6.532, 13.365, 12.698], [0.422, 13.268, 1.747], [10.561, 5.705, 7.265], [1.806, 2.015, 0.625], [5.059, 14.198, 6.158], [4.179, 11.399, 0.519], [13.261, 1.747, 2.94], [8.087, 3.817, 12.895], [12.353, 8.453, 12.705], [11.119, 4.911, 11.025], [12.461, 10.498, 1.303], [13.373, 7.373, 9.005], [5.495, 10.318, 10.434], [2.6, 12.317, 12.031], [14.356, 4.305, 6.388], [12.233, 8.677, 4.974], [9.647, 0.51, 12.303], [9.178, 9.353, 2.369], [13.419, 14.053, 12.359], [1.045, 7.058, 12.126], [13.621, 11.052, 7.529], [1.997, 5.319, 8.965], [2.583, 10.529, 8.236], [3.111, 5.466, 5.192], [9.789, 5.915, 3.87], [10.279, 2.815, 1.056], [10.696, 6.633, 0.141], [1.965, 1.593, 4.061], [10.743, 11.53, 11.557], [7.038, 6.163, 1.145], [12.066, 5.418, 3.399], [13.604, 0.851, 6.459], [2.483, 1.772, 7.643], [0.673, 10.196, 14.667], [11.523, 14.517, 9.082], [14.194, 2.507, 9.923], [8.518, 2.818, 8.962], [0.78, 13.728, 9.428], [14.641, 10.579, 10.772], [6.462, 10.164, 3.336], [12.36, 12.707, 4.459], [11.194, 13.868, 0.935], [1.656, 13.104, 5.61], [4.574, 13.796, 9.371]], "Te": [[7.426, 0.662, 5.982], [4.084, 4.568, 14.28], [5.137, 3.863, 9.991], [10.187, 2.09, 5.447], [9.474, 10.838, 5.693], [9.697, 10.406, 0.101], [7.426, 0.631, 1.59], [4.761, 6.739, 12.807], [8.016, 8.851, 6.939], [13.982, 4.387, 0.054], [7.224, 4.93, 5.872], [6.657, 7.492, 4.753], [4.517, 1.235, 1.127], [7.575, 3.005, 3.429], [8.347, 12.452, 9.152], [2.391, 6.836, 1.276], [5.348, 2.583, 12.418], [4.764, 3.94, 6.616], [9.455, 8.458, 10.074], [2.815, 1.496, 11.653], [4.846, 3.271, 3.075], [2.276, 14.564, 13.734], [7.207, 9.677, 13.667], [0.785, 5.858, 3.331], [7.387, 6.5, 9.958], [13.416, 1.872, 13.486]]}}, "run_times": ["melt and quench on a learned NEP in LAMMPS, and an anneal on PET-MAD-S 1.6, 6 runs (100 atoms): 1,100 to 1,349 s each on 4 vCPUs (AMD EPYC).", "r²SCAN+rVV10 relaxation in VASP, 6 runs (100 atoms): 616 to 1,722 s each on 16 vCPUs (AMD EPYC).", "r²SCAN response to a field in VASP (100 atoms): 1,303 s on 16 vCPUs (Intel Xeon).", "r²SCAN+rVV10 force constants in VASP (100 atoms): 837 s on 16 vCPUs (AMD EPYC).", "r²SCAN+rVV10 elastic constants in VASP, 6 runs (100 atoms): 761 to 1,040 s each on 16 vCPUs (AMD EPYC, Intel Xeon).", "HSE06 levels in VASP, 4 runs (100 atoms): 176 to 271 s each on 16 vCPUs (AMD EPYC).", "r²SCAN optical spectrum in VASP, 4 runs (100 atoms): 821 to 861 s each on 16 vCPUs (AMD EPYC).", "r²SCAN response to a field in VASP, with no result, 3 runs: 78 to 6,042 s each on 16 vCPUs (AMD EPYC, Intel Xeon)."]}